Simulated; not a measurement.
{"formula": "Ba9In4H", "space_group": "I4/m", "property": "Bader charges", "method": {"name": "r²SCAN, with Bader's analysis of the density", "program": "our DFT code", "known_error": "In our tests on over 100 crystals, our DFT code's and VASP's mean charges of an element differed by 0.01 e in the median, and by about 0.3 e at most, in perchlorates, where our DFT code's match a calculation with all the electrons."}, "notes": ["Sites are numbered by element in the order of the structure's list, and are given only where an element's atoms differ by 0.05 e or more.", "A Bader charge is not an oxidation state: in a salt it's usually smaller, and in an alloy it also counts how the atoms share the space.", "Our own script averages the atoms' charges, and gives any maximum of the density on a bond between two like atoms of a non-metal or metalloid to those atoms.", "Electrons between the atoms, as in an electride, count as an atom's unless the density has a maximum there."], "caution": "The crystal's structure or ground state is in some doubt; see the notes after the results.", "structure": {"cell": {"a": 14.068, "c": 5.953}, "sites": [["Ba", "2a", 0, 0, 0], ["Ba", "8h", 0.1157, 0.3702, 0], ["Ba", "8h", 0.3172, 0.6079, 0], ["In", "8h", 0.0993, 0.7613, 0], ["H", "2b", 0, 0, 0.5]], "relaxed_in": "r²SCAN", "starting_structure": "a calculated one from the Materials Project"}, "values": {"mean_charges_e": {"Ba": 0.98, "In": -2.02, "H": -0.79}, "charges_of_unlike_sites_e": {"Ba1": 1.1, "Ba2": 0.93, "Ba3": 1.01}, "mean_basin_volumes_Å3": {"Ba": 36.3, "In": 61.7, "H": 15.6}}, "ground_state": {"method": "r²SCAN", "program": "our DFT code", "energy_above_hull_meV_per_atom": 3, "magnetic_order": "ferromagnetic", "kind_of_order_is_decided_in_this_method": false}, "notes_on_the_results": {"notes": ["The remaining notes are on the crystal's structure and ground state.", "The magnetic order is undecided, since the lowest states are too close to rank with confidence. DFT often gives a metal weak moments that the real one lacks, so this one's may not be real."]}, "run_times": {"this_property": ["Our DFT code, r²SCAN single point with Bader charges (14 atoms, 160 k-points, spin-polarised): 8.9 min on 16 vCPUs (AMD EPYC)."]}}